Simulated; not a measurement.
{"series": "Reduction of Fe(III) with 1 × L, at a net charge of +3, to Fe(II), with no proton", "what_changes": "the ligand L", "about": "These values are gathered from the members' own records, and the series may have further members that aren't given here. A pair of members is compared in the methods that have both. The methods disagree on it if two put it in opposite orders, each by more than any stated margin, and it's otherwise too close to tell if one is within that margin. Signs are counted likewise. A percentage is null where the mean size is within the margin. Agreement between methods doesn't show that they're right.", "quantities": [{"quantity": "standard potential against the hydrogen electrode, in V, with 12 outer waters", "methods_and_checks": ["Single points in def2-TZVPD and SMD water, with any CCSD(T) in a local approximation (DLPNO) and near its basis limit, on B3LYP-D4's structures and vibrations of the lowest forms that a learned potential proposed, at 25 °C. Any CCSD(T) has ωB97M-V's outer waters. All methods share their arrangements, which scatter by about 6 kJ/mol a solute, so small differences between members may be chance. Against 76 potentials that were measured, or follow from measured constants, ωB97M-V's values with 12 outer waters were 0.20 V off on average (34% of their mean size), with a mean error of +0.12. The other methods' average misses were: PBE0-D3(BJ) 0.19, r²SCAN-D4 0.31, CCSD(T) 0.08 (on 12). Between like-charged cases that differ only in the ion or the ligand, the 104 changes were off by 35% of their measured mean size, and 96% of the 83 of 0.2 V or more had the right sign. Within one oxidation state, the 46 changes were off by 14% of their measured mean size, and 100% of the 35 of 0.2 V or more had the right sign. The check of ωB97M-V, whose marks were 0.3 V, 50% and 85%, was passed."], "members": [{"member": "1,2,4-triazole", "note": "[Fe(C₂H₃N₃)(H₂O)₅]³⁺ + e⁻ ⇌ [Fe(C₂H₃N₃)(H₂O)₅]²⁺.", "ωB97M-V": 1.26, "PBE0-D3(BJ)": 1.12, "r²SCAN-D4": 0.59}, {"member": "ammonia", "note": "[Fe(NH₃)(H₂O)₅]³⁺ + e⁻ ⇌ [Fe(NH₃)(H₂O)₅]²⁺.", "ωB97M-V": 1.04, "PBE0-D3(BJ)": 0.92, "r²SCAN-D4": 0.39}, {"member": "benzotriazole", "note": "[Fe(C₆H₅N₃)(H₂O)₅]³⁺ + e⁻ ⇌ [Fe(C₆H₅N₃)(H₂O)₅]²⁺. Its record lists a doubt.", "ωB97M-V": 1.07, "PBE0-D3(BJ)": 0.95, "r²SCAN-D4": 0.41}, {"member": "ethanolamine", "note": "[Fe(C₂H₇NO)(H₂O)₅]³⁺ + e⁻ ⇌ [Fe(C₂H₇NO)(H₂O)₄]²⁺ + H₂O.", "ωB97M-V": 1.03, "PBE0-D3(BJ)": 0.94, "r²SCAN-D4": 0.31}, {"member": "ethylenediamine", "note": "[Fe(C₂H₉N₂)(OH)(H₂O)₄]³⁺ + e⁻ ⇌ [Fe(C₂H₈N₂)(H₂O)₄]²⁺ + H₂O.", "ωB97M-V": 0.96, "PBE0-D3(BJ)": 0.85, "r²SCAN-D4": 0.26}, {"member": "hydroxylamine", "note": "[Fe(NH₂OH)(H₂O)₅]³⁺ + e⁻ ⇌ [Fe(NH₂OH)(H₂O)₅]²⁺.", "ωB97M-V": 1.02, "PBE0-D3(BJ)": 0.85, "r²SCAN-D4": 0.33}, {"member": "imidazole", "note": "[Fe(C₃H₄N₂)(H₂O)₅]³⁺ + e⁻ ⇌ [Fe(C₃H₄N₂)(H₂O)₅]²⁺.", "ωB97M-V": 1.1, "PBE0-D3(BJ)": 0.92, "r²SCAN-D4": 0.45}, {"member": "pyrazole", "note": "[Fe(C₃H₄N₂)(H₂O)₅]³⁺ + e⁻ ⇌ [Fe(C₃H₄N₂)(H₂O)₅]²⁺.", "ωB97M-V": 1.08, "PBE0-D3(BJ)": 0.96, "r²SCAN-D4": 0.43}], "agreement": {"margin": 0.05, "all methods": {"on_each_member's_sign": {"agree": 8, "disagree": 0}, "on_each_pair's_order": {"agree": 13, "disagree": 0, "too_close_to_tell": 15}}, "PBE0-D3(BJ) against ωB97M-V": {"on_each_member's_sign": {"agree": 8, "disagree": 0}, "on_each_pair's_order": {"agree": 14, "disagree": 0, "too_close_to_tell": 14}, "mean_difference": -0.131, "mean_absolute_difference_as_percent_of_the_mean_size": 12.3, "mean_absolute_difference_in_changes_between_members_as_percent_of_their_mean_size": 36.9}, "r²SCAN-D4 against ωB97M-V": {"on_each_member's_sign": {"agree": 8, "disagree": 0}, "on_each_pair's_order": {"agree": 16, "disagree": 0, "too_close_to_tell": 12}, "mean_difference": -0.674, "mean_absolute_difference_as_percent_of_the_mean_size": 63.0, "mean_absolute_difference_in_changes_between_members_as_percent_of_their_mean_size": 32.5}}}, {"quantity": "standard potential against the hydrogen electrode, in V, with no outer waters", "methods_and_checks": ["Single points in def2-TZVPD and SMD water, with any CCSD(T) in a local approximation (DLPNO) and near its basis limit, on B3LYP-D4's structures and vibrations of the lowest forms that a learned potential proposed, at 25 °C. Each species' form was chosen by ωB97M-V, allowing for outer waters, and so needn't be its lowest without them, or in another method. Against 76 potentials that were measured, or follow from measured constants, ωB97M-V's values with no outer waters were 0.47 V off on average (83% of their mean size), with a mean error of +0.43. The other methods' average misses were: PBE0-D3(BJ) 0.36, r²SCAN-D4 0.27, LC-ωPBE-D3(BJ) 0.44, CCSD(T) 0.29 (on 12). Between like-charged cases that differ only in the ion or the ligand, the 104 changes were off by 29% of their measured mean size, and 99% of the 83 of 0.2 V or more had the right sign. Within one oxidation state, the 46 changes were off by 18% of their measured mean size, and 100% of the 35 of 0.2 V or more had the right sign. The check of ωB97M-V, whose marks were 0.3 V, 50% and 85%, was missed."], "members": [{"member": "1,2,4-triazole", "note": "[Fe(C₂H₃N₃)(H₂O)₅]³⁺ + e⁻ ⇌ [Fe(C₂H₃N₃)(H₂O)₅]²⁺.", "ωB97M-V": 1.97, "PBE0-D3(BJ)": 1.65, "r²SCAN-D4": 1.19, "LC-ωPBE-D3(BJ)": 1.94}, {"member": "ammonia", "note": "[Fe(NH₃)(H₂O)₅]³⁺ + e⁻ ⇌ [Fe(NH₃)(H₂O)₅]²⁺.", "ωB97M-V": 1.81, "PBE0-D3(BJ)": 1.51, "r²SCAN-D4": 1.06, "LC-ωPBE-D3(BJ)": 1.77}, {"member": "benzotriazole", "note": "[Fe(C₆H₅N₃)(H₂O)₅]³⁺ + e⁻ ⇌ [Fe(C₆H₅N₃)(H₂O)₅]²⁺. Its record lists a doubt.", "ωB97M-V": 1.94, "PBE0-D3(BJ)": 1.63, "r²SCAN-D4": 1.14, "LC-ωPBE-D3(BJ)": 1.92}, {"member": "ethanolamine", "note": "[Fe(C₂H₇NO)(H₂O)₅]³⁺ + e⁻ ⇌ [Fe(C₂H₇NO)(H₂O)₄]²⁺ + H₂O.", "ωB97M-V": 1.55, "PBE0-D3(BJ)": 1.18, "r²SCAN-D4": 0.57, "LC-ωPBE-D3(BJ)": 1.51}, {"member": "ethylenediamine", "note": "[Fe(C₂H₉N₂)(OH)(H₂O)₄]³⁺ + e⁻ ⇌ [Fe(C₂H₈N₂)(H₂O)₄]²⁺ + H₂O.", "ωB97M-V": 1.45, "PBE0-D3(BJ)": 1.11, "r²SCAN-D4": 0.58, "LC-ωPBE-D3(BJ)": 1.43}, {"member": "hydroxylamine", "note": "[Fe(NH₂OH)(H₂O)₅]³⁺ + e⁻ ⇌ [Fe(NH₂OH)(H₂O)₅]²⁺.", "ωB97M-V": 1.58, "PBE0-D3(BJ)": 1.26, "r²SCAN-D4": 0.75, "LC-ωPBE-D3(BJ)": 1.54}, {"member": "imidazole", "note": "[Fe(C₃H₄N₂)(H₂O)₅]³⁺ + e⁻ ⇌ [Fe(C₃H₄N₂)(H₂O)₅]²⁺.", "ωB97M-V": 1.8, "PBE0-D3(BJ)": 1.49, "r²SCAN-D4": 1.01, "LC-ωPBE-D3(BJ)": 1.76}, {"member": "pyrazole", "note": "[Fe(C₃H₄N₂)(H₂O)₅]³⁺ + e⁻ ⇌ [Fe(C₃H₄N₂)(H₂O)₅]²⁺.", "ωB97M-V": 1.87, "PBE0-D3(BJ)": 1.54, "r²SCAN-D4": 1.05, "LC-ωPBE-D3(BJ)": 1.84}], "agreement": {"margin": 0.05, "all methods": {"on_each_member's_sign": {"agree": 8, "disagree": 0}, "on_each_pair's_order": {"agree": 22, "disagree": 0, "too_close_to_tell": 6}}, "PBE0-D3(BJ) against ωB97M-V": {"on_each_member's_sign": {"agree": 8, "disagree": 0}, "on_each_pair's_order": {"agree": 23, "disagree": 0, "too_close_to_tell": 5}, "mean_difference": -0.325, "mean_absolute_difference_as_percent_of_the_mean_size": 18.6, "mean_absolute_difference_in_changes_between_members_as_percent_of_their_mean_size": 10.8}, "r²SCAN-D4 against ωB97M-V": {"on_each_member's_sign": {"agree": 8, "disagree": 0}, "on_each_pair's_order": {"agree": 22, "disagree": 0, "too_close_to_tell": 6}, "mean_difference": -0.828, "mean_absolute_difference_as_percent_of_the_mean_size": 47.4, "mean_absolute_difference_in_changes_between_members_as_percent_of_their_mean_size": 34.0}, "LC-ωPBE-D3(BJ) against ωB97M-V": {"on_each_member's_sign": {"agree": 8, "disagree": 0}, "on_each_pair's_order": {"agree": 25, "disagree": 0, "too_close_to_tell": 3}, "mean_difference": -0.0325, "mean_absolute_difference_as_percent_of_the_mean_size": 1.9, "mean_absolute_difference_in_changes_between_members_as_percent_of_their_mean_size": 4.3}}}]}